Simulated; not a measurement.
{"formula": "Li5NbO5", "space_group": "C2/m", "property": "point defect", "of": {"defect": "O vacancy", "site": ["O", "4i", 0.1576, 0, 0.8179]}, "method": {"name": "r²SCAN supercell at one k-point, searched from several starting structures in PBEsol, corrected for its size, and set against HSE06's band edges", "program": "VASP 6.6.1, with our DFT code for the band edges and the permittivity, our DFT code for the search for higher spins, and pydefect 0.10.1 for the correction", "known_error": "Seven anion vacancies' levels were 0.6 eV from measured ones on average; formation energies were 0.5 eV off for Schottky and Frenkel pairs, nearly all in halides, and a like calculation of neutral oxygen vacancies was 0.8 eV off."}, "notes": ["In such a compound of Nb, HSE06's gap may be too wide as well as too narrow, and the levels' depths err with it. The edges' error also passes into the formation energies of charged states, and of those with a shallow or localised carrier.", "The remaining notes are on the crystal's structure and ground state.", "In a wide-gap oxide of Ti, V, Nb, Ta, Mo or W, the gap in r²SCAN is typically 0 to 15% below the measured edge of absorption, by our tests."], "caution": "Some of these results are doubtful; see the notes after them.", "structure": {"cell": {"a": 9.673, "b": 4.01, "c": 5.788, "beta": 108.77}, "sites": [["Li", "2a", 0, 0, 0], ["Li", "4i", 0.2875, 0, 0.1555], ["Li", "4i", 0.3091, 0, 0.6384], ["Nb", "2c", 0, 0, 0.5], ["O", "2d", 0, 0.5, 0.5], ["O", "4i", 0.1462, 0, 0.3263], ["O", "4i", 0.1576, 0, 0.8179]], "relaxed_in": "r²SCAN", "starting_structure": "a calculated one from the Materials Project"}, "values": {"host_band_gap_eV": 4.63, "stable_charges": [2, 1, 0], "further_charges_may_be_stable": true, "transition_levels": [{"charges": "+2/+1", "above_valence_band_eV": 3.81, "below_conduction_band_eV": 0.81, "kind": "electron localised at the defect"}, {"charges": "+1/0", "above_valence_band_eV": null, "below_conduction_band_eV": null}], "formation_energy_with_fermi_level_at_valence_band_top_eV": {"+2": -6.42, "+1": -2.6, "0": 1.85}, "formation_energy_with_fermi_level_in_mid_gap_eV": -1.79, "growth_for_these_energies": {"favours_the_defect": "most", "chemical_potentials_from_elements_at_0_K_eV": {"O": -4.77}, "in_equilibrium_with": ["the phases into which the crystal would decompose, in its place", "solid Li₂O from the Materials Project", "solid Li₈Nb₂O₉ from the Materials Project", "solid LiNbO₂ from the Materials Project"]}, "opposite_growth": {"chemical_potentials_from_elements_at_0_K_eV": {"O": -1.1}, "in_equilibrium_with": ["the phases into which the crystal would decompose, in its place", "O₂ gas at 1000 K and 1 bar"], "adds_to_formation_energy_eV": 3.67}, "unpaired_electrons": {"+2": 0, "+1": 1, "0": null}, "capture_of_a_carrier": {"charge_before": 1, "captures": "hole", "zero_phonon_line_eV": 3.81, "relaxation_energy_eV": 0.98, "mean_phonon_energy_meV": 88, "huang_rhys_factor": 11.2, "classical_barrier_to_nonradiative_capture_eV": 2.03, "emission_peak_if_radiative_eV": 2.83, "emission_width_at_300_K_eV": 0.72}}, "ground_state": {"method": "r²SCAN", "program": "our DFT code", "energy_above_hull_meV_per_atom": 10, "magnetic_order": "none"}, "notes_on_the_results": {"notes": ["Charges from +2 to 0 were calculated, in a supercell of 88 atoms whose images lie 9.7 Å apart. There, at one mean-value k-point, away from Γ, VASP relaxed eight defect structures with PBEsol, and then, with r²SCAN, the best at each charge that the defect held. A relaxation stops, often at its first step in the second functional, once it is predicted to gain under 4 meV more in the first or 8 meV in the second, and that gain is counted. One that runs out of steps may have up to 50 meV left. The size correction (after Kumagai and Oba) uses a static permittivity taken as 13 to over 200 by axis. In our DFT code's perturbation theory with r²SCAN a polar vibration is too near zero in frequency to fix the permittivity, and that vibration is taken as real and very soft. Of three sites it is on the one that is lowest at a charge of +2, by 0.68 and 0.73 eV in PBEsol. Its other charges were started only there, and on another site its levels may differ.", "Aligned by the mean electrostatic potential, HSE06's valence-band top lies 0.75 eV below r²SCAN's, and its conduction-band bottom 0.34 eV above r²SCAN's, whose gap is 3.54 eV with the supercell's settings. Unless it is said below, a deep level stays put while those edges move, so its depth changes by that edge's shift.", "At the level (+2/+1) the electron is localised on a single Nb (one with 5 O neighbours). Its energy is taken from the orbital that it fills, in the distorted cell with that orbital empty, since r²SCAN would spread it out, and moves with the conduction-band bottom from r²SCAN to HSE06. The level (+1/0) isn't settled, since if the localised electron comes out too deep, it comes out too near the conduction band. The crossing (+2/0) doesn't depend on that, and lies 4.13 eV above the valence-band top.", "At a charge of +2, its 5 nearest Li (at first 1.95 to 2.11 Å away) move about 0.25 Å outwards, and its nearest Nb (at first 1.98 Å away) moves about 0.25 Å outwards. At a charge of 0, its 5 nearest Li (at first 1.95 to 2.11 Å away) move about 0.15 Å outwards, and its nearest Nb (at first 1.98 Å away) moves about 0.05 Å outwards. At a charge of +1 the defect has the localised electron. 71% of its orbital is on one Nb. The Nb's 5 bonds to O, of 1.85 to 1.99 Å, lengthen by between 0.00 and 0.07 Å.", "These energies put the crystal 10 meV per atom above its competing phases of other formulas, which is within the functional's error, so it is taken as level with them, which narrows the chemical potentials' range or fixes them.", "Where a closed shell's last filled and first empty orbitals lay close in energy and were at least partly localised, our DFT code relaxed it in r²SCAN both without spin and as a triplet. For the charge of 0, where they lay 0.31 eV apart, the triplet was then relaxed in VASP too, and there it lies 0.16 eV higher than the closed shell once the spread carriers have moved with the band edges (0.18 eV lower before). So the spin at 0 is unsure in r²SCAN. No state with opposed spins and no net moment was sought.", "At a charge of +1 the defect can capture a hole from the valence-band top, which frees 3.81 eV. The atoms then move, by 1.1 amu^½ Å in mass-weighted distance, and give 0.98 eV to phonons, so the emission peaks at 2.83 eV. Of that relaxation, 0.47 eV is the correction for the cell's size, mostly for the ions' polarisation beyond it. The motion and its forces are only those within the cell. By the forces that set off that motion, the phonons' mean energy is 88 meV, and so the Huang–Rhys factor is 11. That makes the band 0.69 eV wide at half its height in the cold, and 0.72 eV at 300 K. The two states' parabolas cross 2.0 eV up, which is the classical barrier to capture without light. Any error in HSE06's gap passes into these energies. Stiff modes rule the phonons' mean energy, so the Huang–Rhys factor is a lower bound. In our tests in GaN, this method's emission peaks were 0.15 to 0.9 eV too low.", "No run was made at a negative charge, since the search stops where PBEsol shows no level of the defect's own for more electrons, so such a state isn't ruled out.", "Whether the perfect crystal traps an electron as deeply isn't known.", "These numbers aren't settled, and are only for information. Counted from the valence-band top, the runs put the level (+1/0) at 4.45 eV.", "O₂ is taken as no richer than at 1000 K and 1 bar, and all else is at 0 K. With the Fermi level less than 3.21 eV above the valence-band top its energy is below zero, so it would form until it had pushed the Fermi level back.", "The remaining notes are on the crystal's structure and ground state.", "Learned potentials relaxed some other structures of this formula and put them higher, and DFT didn't calculate them, so one may still be lower."]}, "run_times": {"this_property": ["Our DFT code, r²SCAN single point (11 atoms, 100 k-points): 3 s on 4 vCPUs (AMD EPYC 9R45).", "Our DFT code, HSE06 single point with band energies (11 atoms, 50 k-points, bands at 5 k-points): 28 s on 16 vCPUs (Intel Xeon).", "Our DFT code, r²SCAN single point with band energies (11 atoms, 240 k-points, bands at 4 k-points): 12 s on 4 vCPUs (Intel Xeon).", "Our DFT code, r²SCAN DFPT Γ-point phonons, permittivity and Born charges with their ground state (11 atoms, 100 k-points, further k-points of its own for the field's response): 17 s on 16 vCPUs (AMD EPYC).", "pydefect, finite-size charge corrections, 11 runs: 3 to 27 s each on 4 vCPUs (AMD EPYC), summing to 81 s.", "Our DFT code, r²SCAN relaxation of a supercell's atoms, to compare its spins, 2 runs (87 atoms, 1 k-point): 79 s (4 steps) and 4.6 min (spin-polarised, 7 steps) on 4 vCPUs (Intel Xeon).", "Its runs, timed or not, include those on the perfect crystal, and any on an element, but not those behind its hull of competing phases."]}}